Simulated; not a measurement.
{"formula": "CuH", "space_group": "P6_3mc", "property": "relaxed structure and ground state", "method": {"name": "PBE0", "program": "dft", "in_general": "The crystal is relaxed with density functional theory in a plane-wave PAW code, using PBE0, a hybrid functional with a quarter of exact exchange, with spin. DFT starts from a learned potential's guess (PET-MAD or PET-OMat) where that lies near the starting structure, and from the starting structure too where the guess goes far. A few collinear magnetic orders are tried wherever a moment survives, and the relaxation keeps the starting symmetry unless such an order lowers it. All this is at 0 K, for perfectly ordered crystals, without zero-point energy, spin–orbit coupling, a Hubbard U or long-range dispersion forces. Here r²SCAN relaxes each crystal first and searches its magnetic orders. PBE0 then relaxes it again on a coarser k-mesh, and its energy is corrected to the usual mesh by the change that r²SCAN shows between the two. In HSE06, where we tested it, that leaves an error of about 2 meV per atom in an insulator, and up to 20 in a metal. Where both functionals give a crystal no moments and a gap of over 0.15 eV, and r²SCAN shows that the coarser mesh displaces its structure, that is corrected in the same way."}, "values": {"volume_Å3_per_atom": 8.11, "density_g_per_cm3": 6.61, "formation_energy_eV_per_atom": 0.044, "band_gap_eV": 2.2, "least_direct_gap_eV": 3.09, "magnetic_order": "none"}, "structure": {"cell": {"a": 2.864, "c": 4.563}, "sites": [["Cu", "2b", "1/3", "2/3", 0], ["H", "2b", "1/3", "2/3", 0.3822]], "relaxed_in": "PBE0", "starting_structure": "a measured one from the Crystallography Open Database", "before_relaxation": {"space_group": "P6_3mc", "cell": {"a": 2.893, "c": 4.614}, "sites": [["Cu", "2b", "1/3", "2/3", 0], ["H", "2b", "1/3", "2/3", 0.385]]}}, "measured": ["Measured at an unlisted temperature: a = 2.893 Å and c = 4.614 Å (Wyckoff, Crystal Structures, volume 1, 1963; COD 9008866). The relaxed volume is 3.1% smaller. In the measured cell, the relaxed fractional coordinates put every atom within 0.01 Å of its measured place."], "notes_on_the_results": {"notes": ["Relaxed CuH: space group P6_3mc, 4 atoms in the primitive cell, 8.11 Å³ per atom, 6.61 g/cm³", "Neighbours: Cu has 4 H at 1.74 Å and 12 Cu (6 at 2.82 and 6 at 2.86 Å) [CuH₄ tetrahedron]. H has 4 Cu at 1.74 Å.", "Formation energy: 0.044 eV per atom, from fcc Cu (space group Fm-3m) and H₂ molecules.", "Magnetism: no moments. No lower state with moments came from a search in r²SCAN, or from a start with high spins in PBE0.", "r²SCAN had relaxed the crystal to 7.87 Å³ per atom.", "Band gap (PBE0): 2.20 eV, indirect, from a point near k = (0.24, 0.24, 0) to Γ. The least direct gap is 3.09 eV, at a point near k = (0.33, 0.32, 0). On this structure r²SCAN's gap is 0.77 eV, and its least direct gap is 1.71 eV. Here k is in the reciprocal axes of the conventional cell."]}, "run_times": {"this_calculation": ["r²SCAN single point, 5 runs (4 atoms): from 2 s (320 k-points) to 3 s (1,568 k-points) on 4 vCPUs (AMD EPYC), summing to 14 s.", "r²SCAN relaxation (4 atoms, 726 k-points, 7 steps): 4 s on 4 vCPUs (AMD EPYC).", "PBE0 single point, 3 runs (4 atoms): from 4 s (320 k-points) to 11 s (600 k-points) on 16 vCPUs, summing to 21 s.", "PBE0 single point, 2 runs (4 atoms, 320 k-points): 6 s and 18 s (spin-polarised) on 16 vCPUs (AMD EPYC).", "PBEsol+U single point (4 atoms, 100 k-points, spin-polarised): 2 s on 4 vCPUs (AMD EPYC).", "PBE0 relaxation (4 atoms, 320 k-points, 5 steps): 22 s on 16 vCPUs (Intel Xeon).", "r²SCAN single point with band energies, 5 runs (4 atoms, 847 k-points): from 3 s (bands at 301 k-points) to 3 s (bands at 14 k-points) on 4 vCPUs (AMD EPYC), summing to 15 s.", "PBE0 single point with band energies (4 atoms, 600 k-points, bands at 3 k-points): 10 s on 16 vCPUs (AMD EPYC).", "Together these used 23 vCPU-minutes."]}}